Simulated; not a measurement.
{"formula": "Ba2Si2Te5", "space_group": "Pna2_1", "property": "spin–orbit splittings at the band edges", "method": {"name": "r²SCAN with spin–orbit coupling", "program": "dft", "known_error": "In our tests on 11 semiconductors with no atom heavier than tellurium, r²SCAN's split-off energies were typically 5% under the measured ones (in Carrier and Wei, arXiv:cond-mat/0403409), while its gaps are usually too narrow, and its spin splittings have had only one test against measurement (Sakano et al., arXiv:1205.3005)."}, "notes": ["The bands, and so the gap, were made self-consistent with spin–orbit coupling, with no atom moved.", "Coordinates of k are in the reciprocal axes of the conventional cell.", "The remaining notes are on the crystal's structure and ground state.", "The gap in r²SCAN+rVV10 is typically 20 to 30% too narrow, by our tests."], "structure": {"cell": {"a": 13.396, "b": 9.128, "c": 9.915}, "sites": [["Ba", "4a", 0.1657, 0.1051, 0], ["Ba", "4a", 0.1808, 0.0638, 0.4818], ["Si", "4a", 0.022, 0.3242, 0.6928], ["Si", "4a", 0.0605, 0.5282, 0.3553], ["Te", "4a", 0.0049, 0.9471, 0.2357], ["Te", "4a", 0.0514, 0.6723, 0.9535], ["Te", "4a", 0.081, 0.6998, 0.5499], ["Te", "4a", 0.2093, 0.3473, 0.7193], ["Te", "4a", 0.2059, 0.384, 0.2631]], "relaxed_in": "r²SCAN+rVV10", "starting_structure": "a guess, made by putting other elements into another crystal's structure, and relaxing or resizing it with learned potentials"}, "values": {"r²SCAN_gap_without_the_coupling_eV": 1.58, "r²SCAN_gap_with_the_coupling_eV": 1.54, "valence_top_at": "near k = (0.5, 0.48, 0.4)", "conduction_bottom_at": "zone-boundary point k = (0, 0.5, 0.5)", "valence_spin_splitting_meV": 3, "conduction_spin_splitting_meV": 0, "conduction_spin_splitting_coefficient_α_eV_Å": 0.31}, "ground_state": {"method": "r²SCAN+rVV10", "program": "dft", "energy_above_hull_meV_per_atom": 0, "magnetic_order": "none"}, "notes_on_the_results": {"notes": ["Without the coupling, neither edge is a threefold level that lies clear of the other bands, so no split-off energy is given.", "Spins at the valence edge: the band's two branches lie 2.7 meV apart. The edge lies 0.068 Å⁻¹ from the zone-boundary point k = (0.5, 0.5, 0.5), where time reversal makes them meet, and 32 meV higher than the band there. That is more than the splitting, so the edge has been moved by something else, and no linear coefficient describes it.", "Spins at the conduction edge: the band's two branches lie within 1 meV of each other. Near the zone-boundary point k = (0, 0.5, 0.5) they part by 2αk, with a linear coefficient α of 0.31 eV Å along [0 0 1] and next to nothing across it. The two branches carry next to no spin."]}, "run_times": {"this_property": ["r²SCAN single point (36 atoms, 8 k-points): 24 s on 4 vCPUs (AMD EPYC).", "r²SCAN single point (36 atoms, 36 k-points): 26 s on 16 vCPUs (AMD EPYC).", "r²SCAN single point with band energies, 2 runs (36 atoms, 8 k-points): 23 s (bands at 14 k-points) and 89 s (bands at 54 k-points) on 16 vCPUs (AMD EPYC).", "r²SCAN+SOC single point with band energies (36 atoms, 8 k-points, with a search for the band edges over many further k-points): 10 min on 16 vCPUs (AMD EPYC).", "Together these used 3.3 vCPU-hours."]}}